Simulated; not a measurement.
{"material": "amorphous Al₂O₃ on 4H-SiC", "family": "amorphous insulators on GaN and silicon carbide", "design": {"channel": "4H-SiC", "host": "Al", "guest": null, "share": 0.5, "nitrogen": 0}, "what": "one periodic stack of amorphous Al₂O₃ and 4H-SiC(0001), with two interfaces", "formula": "Al46C120H24O81Si120", "method": "Quenched from the melt with the learned potential PET-MAD, and partly relaxed in r²SCAN with the channel's inner planes held. The barriers use this stack's line-up, HSE06 edges for the channel, and dielectric-dependent PBE0 edges for the vibrating glass. The channel is two mirrored halves, whose backs are capped with hydrogen and face each other across a gap.", "check_against_measurements": {"summary": "Barriers for holes were compared with 18 photoemission values from three groups, mostly of simple oxides on GaN. A change of insulator within one group's values was 0.63 eV off, against 1.03 eV for predicting no change, but among the metal oxides alone it was hardly better than predicting no change. Barriers for electrons failed the same check (1.6 eV off, no better than no change), and oxynitrides, the interface's own dipole and the other properties are unchecked.", "properties": {"barrier for holes": {"bar": "missed, with an error in a change of 0.63 eV, where 0.5 was allowed and predicting no change gives 1.03", "least_change_taken_as_resolved": "0.65 eV"}}, "failed": {"barrier for electrons": "an error in a change of 1.63 eV, against a bar of 0.50 and 1.60 for predicting no change"}}, "caveats": ["The hybrid's gaps of these glasses can miss those of real films by about 2 eV either way. Silica's is 9.9 eV against a measured 8.9 (Afanas'ev and Stesmans, 2000), and MgO's barriers on GaN are 2.3 eV for holes and 0.1 for electrons, against a measured 1.2 and 2.8 (Supardan and colleagues, 2019)."], "caution": "Some of these results are doubtful; see the notes after them.", "against_photoemission": "In this design's mean, the insulator's conduction edge over the channel's valence edge is 1.18 eV below one group's measured value, and the barrier for holes is 1.21 eV above one group's measured value.", "quench_ps": 13.8, "barriers_ev": {"electrons": null, "holes": null}, "r2scan_gap_at_one_k_point_ev": 2.332, "largest_force_left_ev_angstrom": 0.095, "structure_from_learned_potential": {"lattice_angstrom": [[9.228, 5.328, 0.0], [-9.228, 5.328, 0.0], [0.0, 0.0, 44.629]], "sites_fractional": [["Si", 0.9986, 0.4965, 0.6146], ["Si", 0.1696, 0.8372, 0.6132], ["Si", 0.0035, 0.0021, 0.6152], ["Si", 0.1707, 0.3365, 0.614], ["Si", 0.3364, 0.671, 0.6149], ["Si", 0.3413, 0.1736, 0.6134], ["Si", 0.4985, 0.5026, 0.6148], ["Si", 0.6707, 0.8444, 0.6162], ["Si", 0.5021, 0.0036, 0.614], ["Si", 0.6688, 0.3425, 0.6155], ["Si", 0.8409, 0.671, 0.6138], ["Si", 0.8378, 0.171, 0.6137], ["C", 0.1667, 0.6677, 0.6012], ["C", 0.3369, 0.0036, 0.5999], ["C", 0.171, 0.1686, 0.6007], ["C", 0.3352, 0.5048, 0.5999], ["C", 0.5023, 0.8381, 0.6002], ["C", 0.5034, 0.339, 0.5995], ["C", 0.6699, 0.6726, 0.6026], ["C", 0.8381, 0.0046, 0.6004], ["C", 0.6686, 0.1719, 0.6013], ["C", 0.835, 0.5021, 0.5998], ["C", 0.004, 0.8372, 0.5994], ["C", 0.003, 0.3343, 0.5995], ["Si", 0.1663, 0.6664, 0.5582], ["Si", 0.334, 0.0006, 0.5575], ["Si", 0.1672, 0.1668, 0.5581], ["Si", 0.3336, 0.5009, 0.5579], ["Si", 0.5005, 0.8341, 0.558], ["Si", 0.5006, 0.3345, 0.5576], ["Si", 0.667, 0.6679, 0.5588], ["Si", 0.8342, 0.0006, 0.5581], ["Si", 0.6668, 0.1677, 0.5582], ["Si", 0.8333, 0.5, 0.5578], ["Si", 0.0005, 0.8339, 0.5575], ["Si", 0.0004, 0.3333, 0.5576], ["C", 0.1667, 0.5, 0.5436], ["C", 0.3333, 0.8333, 0.5436], ["C", 0.1667, 1.0, 0.5436], ["C", 0.3333, 0.3333, 0.5436], ["C", 0.5, 0.6667, 0.5436], ["C", 0.5, 0.1667, 0.5436], ["C", 0.6667, 0.5, 0.5436], ["C", 0.8333, 0.8333, 0.5436], ["C", 0.6667, 1.0, 0.5436], ["C", 0.8333, 0.3333, 0.5436], ["C", 0.0, 0.6667, 0.5436], ["C", 0.0, 0.1667, 0.5436], ["Si", 0.1667, 0.5, 0.5012], ["Si", 0.3333, 0.8333, 0.5012], ["Si", 0.1667, 1.0, 0.5012], ["Si", 0.3333, 0.3333, 0.5012], ["Si", 0.5, 0.6667, 0.5012], ["Si", 0.5, 0.1667, 0.5012], ["Si", 0.6667, 0.5, 0.5012], ["Si", 0.8333, 0.8333, 0.5012], ["Si", 0.6667, 1.0, 0.5012], ["Si", 0.8333, 0.3333, 0.5012], ["Si", 0.0, 0.6667, 0.5012], ["Si", 0.0, 0.1667, 0.5012], ["C", 0.1667, 0.6667, 0.4871], ["C", 0.3333, 0.0, 0.4871], ["C", 0.1667, 0.1667, 0.4871], ["C", 0.3333, 0.5, 0.4871], ["C", 0.5, 0.8333, 0.4871], ["C", 0.5, 0.3333, 0.4871], ["C", 0.6667, 0.6667, 0.4871], ["C", 0.8333, 0.0, 0.4871], ["C", 0.6667, 0.1667, 0.4871], ["C", 0.8333, 0.5, 0.4871], ["C", 0.0, 0.8333, 0.4871], ["C", 0.0, 0.3333, 0.4871], ["Si", 0.1667, 0.6667, 0.4448], ["Si", 0.3333, 0.0, 0.4448], ["Si", 0.1667, 0.1667, 0.4448], ["Si", 0.3333, 0.5, 0.4448], ["Si", 0.5, 0.8333, 0.4448], ["Si", 0.5, 0.3333, 0.4448], ["Si", 0.6667, 0.6667, 0.4448], ["Si", 0.8333, 0.0, 0.4448], ["Si", 0.6667, 0.1667, 0.4448], ["Si", 0.8333, 0.5, 0.4448], ["Si", 0.0, 0.8333, 0.4448], ["Si", 0.0, 0.3333, 0.4448], ["C", 1.0, 0.5, 0.4308], ["C", 0.1667, 0.8333, 0.4308], ["C", 0.0, 0.0, 0.4308], ["C", 0.1667, 0.3333, 0.4308], ["C", 0.3333, 0.6667, 0.4308], ["C", 0.3333, 0.1667, 0.4308], ["C", 0.5, 0.5, 0.4308], ["C", 0.6667, 0.8333, 0.4308], ["C", 0.5, 1.0, 0.4308], ["C", 0.6667, 0.3333, 0.4308], ["C", 0.8333, 0.6667, 0.4308], ["C", 0.8333, 0.1667, 0.4308], ["Si", 1.0, 0.5, 0.3884], ["Si", 0.1667, 0.8333, 0.3884], ["Si", 0.0, 0.0, 0.3884], ["Si", 0.1667, 0.3333, 0.3884], ["Si", 0.3333, 0.6667, 0.3884], ["Si", 0.3333, 0.1667, 0.3884], ["Si", 0.5, 0.5, 0.3884], ["Si", 0.6667, 0.8333, 0.3884], ["Si", 0.5, 1.0, 0.3884], ["Si", 0.6667, 0.3333, 0.3884], ["Si", 0.8333, 0.6667, 0.3884], ["Si", 0.8333, 0.1667, 0.3884], ["C", 0.1667, 0.6667, 0.3742], ["C", 0.3333, 0.0, 0.3742], ["C", 0.1667, 0.1667, 0.3742], ["C", 0.3333, 0.5, 0.3742], ["C", 0.5, 0.8333, 0.3742], ["C", 0.5, 0.3333, 0.3742], ["C", 0.6667, 0.6667, 0.3742], ["C", 0.8333, 0.0, 0.3742], ["C", 0.6667, 0.1667, 0.3742], ["C", 0.8333, 0.5, 0.3742], ["C", 0.0, 0.8333, 0.3742], ["C", 0.0, 0.3333, 0.3742], ["H", 0.1667, 0.6667, 0.3503], ["H", 0.3333, 0.0, 0.3503], ["H", 0.1667, 0.1667, 0.3503], ["H", 0.3333, 0.5, 0.3503], ["H", 0.5, 0.8333, 0.3503], ["H", 0.5, 0.3333, 0.3503], ["H", 0.6667, 0.6667, 0.3503], ["H", 0.8333, 0.0, 0.3503], ["H", 0.6667, 0.1667, 0.3503], ["H", 0.8333, 0.5, 0.3503], ["H", 0.0, 0.8333, 0.3503], ["H", 0.0, 0.3333, 0.3503], ["Si", 0.9994, 0.5035, 0.002], ["Si", 0.1607, 0.8358, 0.9996], ["Si", 0.9994, 0.0047, 0.9994], ["Si", 0.168, 0.3417, 0.0019], ["Si", 0.3314, 0.674, 0.0004], ["Si", 0.3339, 0.1734, 0.0001], ["Si", 0.4966, 0.5062, 0.0007], ["Si", 0.6719, 0.8399, 0.9987], ["Si", 0.4981, 0.0066, 0.9982], ["Si", 0.6629, 0.3348, 0.9996], ["Si", 0.8247, 0.6624, 0.9996], ["Si", 0.8367, 0.1737, 0.9987], ["C", 0.1645, 0.6712, 0.0146], ["C", 0.3306, 0.003, 0.0135], ["C", 0.1666, 0.1716, 0.0136], ["C", 0.3333, 0.507, 0.0149], ["C", 0.5024, 0.8401, 0.0123], ["C", 0.5006, 0.3397, 0.0141], ["C", 0.6645, 0.6701, 0.0139], ["C", 0.8343, 0.0067, 0.0137], ["C", 0.667, 0.1705, 0.0128], ["C", 0.8302, 0.5003, 0.0141], ["C", 0.9929, 0.833, 0.0133], ["C", 0.0001, 0.3373, 0.0149], ["Si", 0.1664, 0.6677, 0.0566], ["Si", 0.333, 0.0003, 0.0559], ["Si", 0.1665, 0.1671, 0.0563], ["Si", 0.3336, 0.5013, 0.0569], ["Si", 0.5009, 0.8351, 0.0556], ["Si", 0.5005, 0.3344, 0.0564], ["Si", 0.6666, 0.6675, 0.0563], ["Si", 0.8333, 0.0012, 0.056], ["Si", 0.6667, 0.1671, 0.0558], ["Si", 0.8324, 0.4999, 0.0566], ["Si", 0.9984, 0.833, 0.056], ["Si", 0.9997, 0.3334, 0.0568], ["C", 0.1667, 0.5, 0.0704], ["C", 0.3333, 0.8333, 0.0704], ["C", 0.1667, 1.0, 0.0704], ["C", 0.3333, 0.3333, 0.0704], ["C", 0.5, 0.6667, 0.0704], ["C", 0.5, 0.1667, 0.0704], ["C", 0.6667, 0.5, 0.0704], ["C", 0.8333, 0.8333, 0.0704], ["C", 0.6667, 1.0, 0.0704], ["C", 0.8333, 0.3333, 0.0704], ["C", 0.0, 0.6667, 0.0704], ["C", 0.0, 0.1667, 0.0704], ["Si", 0.1667, 0.5, 0.1128], ["Si", 0.3333, 0.8333, 0.1128], ["Si", 0.1667, 1.0, 0.1128], ["Si", 0.3333, 0.3333, 0.1128], ["Si", 0.5, 0.6667, 0.1128], ["Si", 0.5, 0.1667, 0.1128], ["Si", 0.6667, 0.5, 0.1128], ["Si", 0.8333, 0.8333, 0.1128], ["Si", 0.6667, 1.0, 0.1128], ["Si", 0.8333, 0.3333, 0.1128], ["Si", 0.0, 0.6667, 0.1128], ["Si", 0.0, 0.1667, 0.1128], ["C", 0.1667, 0.6667, 0.127], ["C", 0.3333, 0.0, 0.127], ["C", 0.1667, 0.1667, 0.127], ["C", 0.3333, 0.5, 0.127], ["C", 0.5, 0.8333, 0.127], ["C", 0.5, 0.3333, 0.127], ["C", 0.6667, 0.6667, 0.127], ["C", 0.8333, 0.0, 0.127], ["C", 0.6667, 0.1667, 0.127], ["C", 0.8333, 0.5, 0.127], ["C", 0.0, 0.8333, 0.127], ["C", 0.0, 0.3333, 0.127], ["Si", 0.1667, 0.6667, 0.1693], ["Si", 0.3333, 0.0, 0.1693], ["Si", 0.1667, 0.1667, 0.1693], ["Si", 0.3333, 0.5, 0.1693], ["Si", 0.5, 0.8333, 0.1693], ["Si", 0.5, 0.3333, 0.1693], ["Si", 0.6667, 0.6667, 0.1693], ["Si", 0.8333, 0.0, 0.1693], ["Si", 0.6667, 0.1667, 0.1693], ["Si", 0.8333, 0.5, 0.1693], ["Si", 0.0, 0.8333, 0.1693], ["Si", 0.0, 0.3333, 0.1693], ["C", 1.0, 0.5, 0.1832], ["C", 0.1667, 0.8333, 0.1832], ["C", 0.0, 0.0, 0.1832], ["C", 0.1667, 0.3333, 0.1832], ["C", 0.3333, 0.6667, 0.1832], ["C", 0.3333, 0.1667, 0.1832], ["C", 0.5, 0.5, 0.1832], ["C", 0.6667, 0.8333, 0.1832], ["C", 0.5, 1.0, 0.1832], ["C", 0.6667, 0.3333, 0.1832], ["C", 0.8333, 0.6667, 0.1832], ["C", 0.8333, 0.1667, 0.1832], ["Si", 1.0, 0.5, 0.2257], ["Si", 0.1667, 0.8333, 0.2257], ["Si", 0.0, 0.0, 0.2257], ["Si", 0.1667, 0.3333, 0.2257], ["Si", 0.3333, 0.6667, 0.2257], ["Si", 0.3333, 0.1667, 0.2257], ["Si", 0.5, 0.5, 0.2257], ["Si", 0.6667, 0.8333, 0.2257], ["Si", 0.5, 1.0, 0.2257], ["Si", 0.6667, 0.3333, 0.2257], ["Si", 0.8333, 0.6667, 0.2257], ["Si", 0.8333, 0.1667, 0.2257], ["C", 0.1667, 0.6667, 0.2398], ["C", 0.3333, 0.0, 0.2398], ["C", 0.1667, 0.1667, 0.2398], ["C", 0.3333, 0.5, 0.2398], ["C", 0.5, 0.8333, 0.2398], ["C", 0.5, 0.3333, 0.2398], ["C", 0.6667, 0.6667, 0.2398], ["C", 0.8333, 0.0, 0.2398], ["C", 0.6667, 0.1667, 0.2398], ["C", 0.8333, 0.5, 0.2398], ["C", 0.0, 0.8333, 0.2398], ["C", 0.0, 0.3333, 0.2398], ["H", 0.1667, 0.6667, 0.2638], ["H", 0.3333, 0.0, 0.2638], ["H", 0.1667, 0.1667, 0.2638], ["H", 0.3333, 0.5, 0.2638], ["H", 0.5, 0.8333, 0.2638], ["H", 0.5, 0.3333, 0.2638], ["H", 0.6667, 0.6667, 0.2638], ["H", 0.8333, 0.0, 0.2638], ["H", 0.6667, 0.1667, 0.2638], ["H", 0.8333, 0.5, 0.2638], ["H", 0.0, 0.8333, 0.2638], ["H", 0.0, 0.3333, 0.2638], ["O", 0.4624, 0.7289, 0.7572], ["O", 0.3361, 0.3014, 0.6993], ["O", 0.3513, 0.1932, 0.9641], ["O", 0.4961, 0.4689, 0.7527], ["O", 0.9329, 0.6576, 0.8666], ["O", 0.9593, 0.8469, 0.9153], ["Al", 0.9065, 0.4878, 0.8827], ["Al", 0.3374, 0.7239, 0.9281], ["O", 0.6971, 0.8422, 0.9626], ["Al", 0.4639, 0.1559, 0.9412], ["Al", 0.3346, 0.9286, 0.8262], ["O", 0.8044, 0.0077, 0.8082], ["Al", 0.9594, 0.6993, 0.8265], ["O", 0.0462, 0.9168, 0.7559], ["O", 0.7057, 0.3475, 0.7512], ["O", 0.9209, 0.756, 0.7015], ["Al", 0.7922, 0.8274, 0.8197], ["O", 0.816, 0.0186, 0.913], ["O", 0.2866, 0.164, 0.7583], ["O", 0.9993, 0.0052, 0.9631], ["Al", 0.3221, 0.2229, 0.8313], ["O", 0.6968, 0.0744, 0.8717], ["O", 0.768, 0.5329, 0.9106], ["Al", 0.1207, 0.3319, 0.8748], ["O", 0.8275, 0.1713, 0.651], ["O", 0.2478, 0.427, 0.7617], ["O", 0.3646, 0.5828, 0.9135], ["O", 0.4681, 0.9043, 0.8051], ["O", 0.1284, 0.3277, 0.9137], ["Al", 0.6489, 0.4738, 0.7376], ["O", 0.1454, 0.8283, 0.9637], ["Al", 0.4033, 0.5584, 0.7401], ["O", 0.9859, 0.4898, 0.9649], ["O", 0.3719, 0.1777, 0.6508], ["O", 0.8003, 0.852, 0.8609], ["Al", 0.0406, 0.8739, 0.6732], ["O", 0.811, 0.6197, 0.7532], ["Al", 0.8223, 0.5741, 0.6826], ["O", 0.2217, 0.7775, 0.909], ["O", 0.8741, 0.6813, 0.65], ["O", 0.4977, 0.0081, 0.653], ["Al", 0.6531, 0.0413, 0.7959], ["O", 0.4271, 0.0024, 0.8592], ["Al", 0.8773, 0.5059, 0.7641], ["Al", 0.5031, 0.3553, 0.6721], ["O", 0.2586, 0.5914, 0.807], ["O", 0.044, 0.5184, 0.7541], ["O", 0.3953, 0.7075, 0.8592], ["Al", 0.1265, 0.464, 0.7816], ["O", 0.2286, 0.7109, 0.7063], ["Al", 0.6148, 0.8817, 0.7371], ["O", 0.1718, 0.3328, 0.6498], ["Al", 0.3419, 0.0156, 0.6698], ["O", 0.2677, 0.3053, 0.8621], ["Al", 0.503, 0.6769, 0.8855], ["Al", 0.9049, 0.3275, 0.6779], ["O", 0.1692, 0.7606, 0.8317], ["Al", 0.6597, 0.0439, 0.9125], ["Al", 0.574, 0.5538, 0.8241], ["Al", 0.8272, 0.7189, 0.8891], ["O", 0.6598, 0.3359, 0.9611], ["O", 0.4832, 0.2626, 0.8557], ["Al", 0.2437, 0.3927, 0.6846], ["O", 0.4983, 0.0284, 0.9617], ["Al", 0.3819, 0.9505, 0.8963], ["O", 0.6635, 0.3624, 0.6524], ["Al", 0.6652, 0.0197, 0.6718], ["O", 0.9123, 0.5255, 0.8042], ["Al", 0.6053, 0.1795, 0.8611], ["Al", 0.4451, 0.3731, 0.8784], ["Al", 0.6377, 0.1799, 0.7287], ["Al", 0.1374, 0.8797, 0.9278], ["Al", 0.6278, 0.5534, 0.9349], ["O", 0.4859, 0.5128, 0.9632], ["O", 0.9106, 0.4, 0.9161], ["O", 0.6707, 0.8781, 0.6516], ["Al", 0.3396, 0.3328, 0.7736], ["O", 0.9822, 0.1713, 0.8561], ["O", 0.4311, 0.3856, 0.8088], ["O", 0.0787, 0.3849, 0.6997], ["O", 0.5879, 0.718, 0.8104], ["Al", 0.0818, 0.5452, 0.7132], ["O", 0.2029, 0.994, 0.6961], ["Al", 0.4397, 0.7292, 0.797], ["O", 0.0055, 0.9887, 0.6514], ["O", 0.1837, 0.8624, 0.6506], ["Al", 0.8288, 0.0232, 0.8732], ["O", 0.4742, 0.1495, 0.7109], ["O", 0.3019, 0.0382, 0.9164], ["O", 0.083, 0.4786, 0.8636], ["O", 0.7527, 0.8468, 0.7407], ["O", 0.1727, 0.366, 0.9649], ["O", 0.9798, 0.47, 0.6503], ["O", 0.321, 0.6769, 0.9645], ["O", 0.3739, 0.5653, 0.7026], ["Al", 0.8427, 0.3532, 0.8219], ["O", 0.6769, 0.1908, 0.8161], ["Al", 0.9814, 0.1615, 0.8162], ["O", 0.9812, 0.3207, 0.8039], ["Al", 0.8524, 0.9113, 0.9389], ["O", 0.8588, 0.1949, 0.9619], ["O", 0.3433, 0.6794, 0.6508], ["O", 0.7819, 0.3563, 0.8584], ["O", 0.4959, 0.8722, 0.9108], ["O", 0.7939, 0.6211, 0.9624], ["Al", 0.008, 0.3412, 0.9423], ["Al", 0.2228, 0.6332, 0.8449], ["Al", 0.8885, 0.8034, 0.7376], ["O", 0.7465, 0.1751, 0.6998], ["O", 0.7624, 0.6401, 0.8215], ["O", 0.544, 0.8846, 0.7015], ["O", 0.2874, 0.0545, 0.813], ["O", 0.57, 0.1495, 0.9081], ["O", 0.4803, 0.4813, 0.651], ["O", 0.9856, 0.8772, 0.8138], ["Al", 0.3784, 0.7255, 0.6879], ["O", 0.6645, 0.7034, 0.9093], ["O", 0.9001, 0.4822, 0.7018], ["Al", 0.305, 0.1431, 0.7194], ["O", 0.4565, 0.3912, 0.9169], ["Al", 0.8303, 0.473, 0.9435], ["Al", 0.1352, 0.0148, 0.7868], ["Al", 0.3159, 0.4212, 0.9363], ["O", 0.641, 0.0469, 0.7561], ["O", 0.6434, 0.4823, 0.6991], ["O", 0.1491, 0.1821, 0.8047], ["O", 0.5342, 0.5493, 0.8629]]}, "structure_after_r2scan": {"lattice_angstrom": [[9.228, 5.328, 0.0], [-9.228, 5.328, 0.0], [0.0, 0.0, 44.629]], "sites_fractional": [["Si", 0.9967, 0.4915, 0.6147], ["Si", 0.1684, 0.8323, 0.6126], ["Si", 0.0019, 0.9967, 0.6154], ["Si", 0.1695, 0.3323, 0.6139], ["Si", 0.3348, 0.667, 0.6149], ["Si", 0.3402, 0.1689, 0.6132], ["Si", 0.4975, 0.4986, 0.6146], ["Si", 0.6694, 0.8386, 0.6157], ["Si", 0.5008, 0.9991, 0.6137], ["Si", 0.6692, 0.3403, 0.6148], ["Si", 0.8402, 0.6672, 0.6132], ["Si", 0.8358, 0.1658, 0.6135], ["C", 0.1652, 0.6631, 0.6011], ["C", 0.336, 0.9999, 0.5998], ["C", 0.1699, 0.1646, 0.6009], ["C", 0.3342, 0.5013, 0.6], ["C", 0.5012, 0.834, 0.6002], ["C", 0.5026, 0.3353, 0.5994], ["C", 0.6689, 0.6682, 0.6024], ["C", 0.837, 0.0004, 0.6004], ["C", 0.6675, 0.1689, 0.6013], ["C", 0.835, 0.4992, 0.5994], ["C", 0.0031, 0.8337, 0.5991], ["C", 0.0018, 0.3302, 0.5996], ["Si", 0.1658, 0.6653, 0.5582], ["Si", 0.3339, 1.0, 0.5574], ["Si", 0.167, 0.166, 0.5581], ["Si", 0.3334, 0.5004, 0.5579], ["Si", 0.5002, 0.8334, 0.5579], ["Si", 0.5005, 0.3338, 0.5575], ["Si", 0.6668, 0.6671, 0.5586], ["Si", 0.8343, 1.0, 0.5581], ["Si", 0.6665, 0.1672, 0.5581], ["Si", 0.8334, 0.4995, 0.5576], ["Si", 0.0004, 0.8334, 0.5574], ["Si", 0.0003, 0.3326, 0.5577], ["C", 0.1667, 0.5, 0.5436], ["C", 0.3333, 0.8333, 0.5436], ["C", 0.1667, 1.0, 0.5436], ["C", 0.3333, 0.3333, 0.5436], ["C", 0.5, 0.6667, 0.5436], ["C", 0.5, 0.1667, 0.5436], ["C", 0.6667, 0.5, 0.5436], ["C", 0.8333, 0.8333, 0.5436], ["C", 0.6667, 1.0, 0.5436], ["C", 0.8333, 0.3333, 0.5436], ["C", 0.0, 0.6667, 0.5436], ["C", 0.0, 0.1667, 0.5436], ["Si", 0.1667, 0.5, 0.5012], ["Si", 0.3333, 0.8333, 0.5012], ["Si", 0.1667, 1.0, 0.5012], ["Si", 0.3333, 0.3333, 0.5012], ["Si", 0.5, 0.6667, 0.5012], ["Si", 0.5, 0.1667, 0.5012], ["Si", 0.6667, 0.5, 0.5012], ["Si", 0.8333, 0.8333, 0.5012], ["Si", 0.6667, 1.0, 0.5012], ["Si", 0.8333, 0.3333, 0.5012], ["Si", 0.0, 0.6667, 0.5012], ["Si", 0.0, 0.1667, 0.5012], ["C", 0.1667, 0.6667, 0.4871], ["C", 0.3333, 0.0, 0.4871], ["C", 0.1667, 0.1667, 0.4871], ["C", 0.3333, 0.5, 0.4871], ["C", 0.5, 0.8333, 0.4871], ["C", 0.5, 0.3333, 0.4871], ["C", 0.6667, 0.6667, 0.4871], ["C", 0.8333, 0.0, 0.4871], ["C", 0.6667, 0.1667, 0.4871], ["C", 0.8333, 0.5, 0.4871], ["C", 0.0, 0.8333, 0.4871], ["C", 0.0, 0.3333, 0.4871], ["Si", 0.1667, 0.6667, 0.4448], ["Si", 0.3333, 0.0, 0.4448], ["Si", 0.1667, 0.1667, 0.4448], ["Si", 0.3333, 0.5, 0.4448], ["Si", 0.5, 0.8333, 0.4448], ["Si", 0.5, 0.3333, 0.4448], ["Si", 0.6667, 0.6667, 0.4448], ["Si", 0.8333, 0.0, 0.4448], ["Si", 0.6667, 0.1667, 0.4448], ["Si", 0.8333, 0.5, 0.4448], ["Si", 0.0, 0.8333, 0.4448], ["Si", 0.0, 0.3333, 0.4448], ["C", 1.0, 0.5, 0.4308], ["C", 0.1667, 0.8333, 0.4308], ["C", 0.0, 0.0, 0.4308], ["C", 0.1667, 0.3333, 0.4308], ["C", 0.3333, 0.6667, 0.4308], ["C", 0.3333, 0.1667, 0.4308], ["C", 0.5, 0.5, 0.4308], ["C", 0.6667, 0.8333, 0.4308], ["C", 0.5, 1.0, 0.4308], ["C", 0.6667, 0.3333, 0.4308], ["C", 0.8333, 0.6667, 0.4308], ["C", 0.8333, 0.1667, 0.4308], ["Si", 1.0, 0.5, 0.3884], ["Si", 0.1667, 0.8333, 0.3884], ["Si", 0.0, 0.0, 0.3884], ["Si", 0.1667, 0.3333, 0.3884], ["Si", 0.3333, 0.6667, 0.3884], ["Si", 0.3333, 0.1667, 0.3884], ["Si", 0.5, 0.5, 0.3884], ["Si", 0.6667, 0.8333, 0.3884], ["Si", 0.5, 1.0, 0.3884], ["Si", 0.6667, 0.3333, 0.3884], ["Si", 0.8333, 0.6667, 0.3884], ["Si", 0.8333, 0.1667, 0.3884], ["C", 0.1667, 0.6667, 0.3742], ["C", 0.3333, 0.0, 0.3742], ["C", 0.1667, 0.1667, 0.3742], ["C", 0.3333, 0.5, 0.3742], ["C", 0.5, 0.8333, 0.3742], ["C", 0.5, 0.3333, 0.3742], ["C", 0.6667, 0.6667, 0.3742], ["C", 0.8333, 0.0, 0.3742], ["C", 0.6667, 0.1667, 0.3742], ["C", 0.8333, 0.5, 0.3742], ["C", 0.0, 0.8333, 0.3742], ["C", 0.0, 0.3333, 0.3742], ["H", 0.1667, 0.6667, 0.3503], ["H", 0.3333, 0.0, 0.3503], ["H", 0.1667, 0.1667, 0.3503], ["H", 0.3333, 0.5, 0.3503], ["H", 0.5, 0.8333, 0.3503], ["H", 0.5, 0.3333, 0.3503], ["H", 0.6667, 0.6667, 0.3503], ["H", 0.8333, 0.0, 0.3503], ["H", 0.6667, 0.1667, 0.3503], ["H", 0.8333, 0.5, 0.3503], ["H", 0.0, 0.8333, 0.3503], ["H", 0.0, 0.3333, 0.3503], ["Si", 0.9995, 0.4994, 0.0023], ["Si", 0.1598, 0.8315, 0.9998], ["Si", 0.9994, 0.0012, 0.9996], ["Si", 0.166, 0.3368, 0.0015], ["Si", 0.3302, 0.6694, 0.0003], ["Si", 0.3328, 0.1684, 0.0001], ["Si", 0.4945, 0.5006, 0.0005], ["Si", 0.6708, 0.8346, 0.9987], ["Si", 0.4973, 0.0016, 0.9985], ["Si", 0.6611, 0.3296, 0.0001], ["Si", 0.8241, 0.6584, 0.9996], ["Si", 0.8351, 0.1689, 0.9987], ["C", 0.1642, 0.6678, 0.0146], ["C", 0.3298, 0.9989, 0.0135], ["C", 0.1662, 0.1683, 0.0136], ["C", 0.3316, 0.5025, 0.0146], ["C", 0.5017, 0.8356, 0.0122], ["C", 0.4989, 0.3353, 0.0142], ["C", 0.663, 0.6652, 0.0137], ["C", 0.8334, 0.0024, 0.0136], ["C", 0.6659, 0.166, 0.0131], ["C", 0.8299, 0.4968, 0.0142], ["C", 0.9925, 0.8298, 0.0133], ["C", 0.9991, 0.3331, 0.0149], ["Si", 0.1663, 0.6671, 0.0566], ["Si", 0.3327, 0.9995, 0.056], ["Si", 0.1665, 0.1667, 0.0562], ["Si", 0.3332, 0.5005, 0.0567], ["Si", 0.5008, 0.8342, 0.0556], ["Si", 0.5001, 0.3337, 0.0564], ["Si", 0.6662, 0.6665, 0.0562], ["Si", 0.8331, 0.0005, 0.056], ["Si", 0.6667, 0.1663, 0.0559], ["Si", 0.8325, 0.4994, 0.0566], ["Si", 0.998, 0.8322, 0.056], ["Si", 0.9996, 0.3327, 0.0568], ["C", 0.1667, 0.5, 0.0704], ["C", 0.3333, 0.8333, 0.0704], ["C", 0.1667, 1.0, 0.0704], ["C", 0.3333, 0.3333, 0.0704], ["C", 0.5, 0.6667, 0.0704], ["C", 0.5, 0.1667, 0.0704], ["C", 0.6667, 0.5, 0.0704], ["C", 0.8333, 0.8333, 0.0704], ["C", 0.6667, 1.0, 0.0704], ["C", 0.8333, 0.3333, 0.0704], ["C", 0.0, 0.6667, 0.0704], ["C", 0.0, 0.1667, 0.0704], ["Si", 0.1667, 0.5, 0.1128], ["Si", 0.3333, 0.8333, 0.1128], ["Si", 0.1667, 1.0, 0.1128], ["Si", 0.3333, 0.3333, 0.1128], ["Si", 0.5, 0.6667, 0.1128], ["Si", 0.5, 0.1667, 0.1128], ["Si", 0.6667, 0.5, 0.1128], ["Si", 0.8333, 0.8333, 0.1128], ["Si", 0.6667, 1.0, 0.1128], ["Si", 0.8333, 0.3333, 0.1128], ["Si", 0.0, 0.6667, 0.1128], ["Si", 0.0, 0.1667, 0.1128], ["C", 0.1667, 0.6667, 0.127], ["C", 0.3333, 0.0, 0.127], ["C", 0.1667, 0.1667, 0.127], ["C", 0.3333, 0.5, 0.127], ["C", 0.5, 0.8333, 0.127], ["C", 0.5, 0.3333, 0.127], ["C", 0.6667, 0.6667, 0.127], ["C", 0.8333, 0.0, 0.127], ["C", 0.6667, 0.1667, 0.127], ["C", 0.8333, 0.5, 0.127], ["C", 0.0, 0.8333, 0.127], ["C", 0.0, 0.3333, 0.127], ["Si", 0.1667, 0.6667, 0.1693], ["Si", 0.3333, 0.0, 0.1693], ["Si", 0.1667, 0.1667, 0.1693], ["Si", 0.3333, 0.5, 0.1693], ["Si", 0.5, 0.8333, 0.1693], ["Si", 0.5, 0.3333, 0.1693], ["Si", 0.6667, 0.6667, 0.1693], ["Si", 0.8333, 0.0, 0.1693], ["Si", 0.6667, 0.1667, 0.1693], ["Si", 0.8333, 0.5, 0.1693], ["Si", 0.0, 0.8333, 0.1693], ["Si", 0.0, 0.3333, 0.1693], ["C", 1.0, 0.5, 0.1832], ["C", 0.1667, 0.8333, 0.1832], ["C", 0.0, 0.0, 0.1832], ["C", 0.1667, 0.3333, 0.1832], ["C", 0.3333, 0.6667, 0.1832], ["C", 0.3333, 0.1667, 0.1832], ["C", 0.5, 0.5, 0.1832], ["C", 0.6667, 0.8333, 0.1832], ["C", 0.5, 1.0, 0.1832], ["C", 0.6667, 0.3333, 0.1832], ["C", 0.8333, 0.6667, 0.1832], ["C", 0.8333, 0.1667, 0.1832], ["Si", 1.0, 0.5, 0.2257], ["Si", 0.1667, 0.8333, 0.2257], ["Si", 0.0, 0.0, 0.2257], ["Si", 0.1667, 0.3333, 0.2257], ["Si", 0.3333, 0.6667, 0.2257], ["Si", 0.3333, 0.1667, 0.2257], ["Si", 0.5, 0.5, 0.2257], ["Si", 0.6667, 0.8333, 0.2257], ["Si", 0.5, 1.0, 0.2257], ["Si", 0.6667, 0.3333, 0.2257], ["Si", 0.8333, 0.6667, 0.2257], ["Si", 0.8333, 0.1667, 0.2257], ["C", 0.1667, 0.6667, 0.2398], ["C", 0.3333, 0.0, 0.2398], ["C", 0.1667, 0.1667, 0.2398], ["C", 0.3333, 0.5, 0.2398], ["C", 0.5, 0.8333, 0.2398], ["C", 0.5, 0.3333, 0.2398], ["C", 0.6667, 0.6667, 0.2398], ["C", 0.8333, 0.0, 0.2398], ["C", 0.6667, 0.1667, 0.2398], ["C", 0.8333, 0.5, 0.2398], ["C", 0.0, 0.8333, 0.2398], ["C", 0.0, 0.3333, 0.2398], ["H", 0.1667, 0.6667, 0.2638], ["H", 0.3333, 0.0, 0.2638], ["H", 0.1667, 0.1667, 0.2638], ["H", 0.3333, 0.5, 0.2638], ["H", 0.5, 0.8333, 0.2638], ["H", 0.5, 0.3333, 0.2638], ["H", 0.6667, 0.6667, 0.2638], ["H", 0.8333, 0.0, 0.2638], ["H", 0.6667, 0.1667, 0.2638], ["H", 0.8333, 0.5, 0.2638], ["H", 0.0, 0.8333, 0.2638], ["H", 0.0, 0.3333, 0.2638], ["O", 0.4571, 0.7028, 0.7565], ["O", 0.3269, 0.2824, 0.6994], ["O", 0.3476, 0.1832, 0.9639], ["O", 0.49, 0.4433, 0.7522], ["O", 0.908, 0.6337, 0.8679], ["O", 0.9467, 0.8325, 0.9155], ["Al", 0.8494, 0.4634, 0.8867], ["Al", 0.3231, 0.7037, 0.9277], ["O", 0.6971, 0.8339, 0.9625], ["Al", 0.4531, 0.138, 0.9409], ["Al", 0.3193, 0.8925, 0.8266], ["O", 0.7889, 0.9714, 0.8067], ["Al", 0.9425, 0.6652, 0.8274], ["O", 0.0339, 0.8878, 0.7558], ["O", 0.6915, 0.317, 0.7514], ["O", 0.9158, 0.7278, 0.7009], ["Al", 0.7764, 0.7926, 0.8189], ["O", 0.8032, 0.9983, 0.9127], ["O", 0.2773, 0.1367, 0.7578], ["O", 0.002, 0.0028, 0.9631], ["Al", 0.3056, 0.1866, 0.8303], ["O", 0.6782, 0.0457, 0.8722], ["O", 0.7463, 0.5079, 0.9123], ["Al", 0.1023, 0.293, 0.8731], ["O", 0.8214, 0.1598, 0.6507], ["O", 0.2393, 0.3977, 0.7602], ["O", 0.3483, 0.5604, 0.9138], ["O", 0.4578, 0.877, 0.805], ["O", 0.1113, 0.306, 0.9122], ["Al", 0.6444, 0.4495, 0.7371], ["O", 0.1419, 0.8209, 0.9639], ["Al", 0.3971, 0.5326, 0.7393], ["O", 0.985, 0.4825, 0.9652], ["O", 0.3742, 0.1712, 0.6506], ["O", 0.7866, 0.8267, 0.8602], ["Al", 0.0298, 0.8515, 0.6722], ["O", 0.8053, 0.59, 0.7538], ["Al", 0.8108, 0.5436, 0.6793], ["O", 0.2067, 0.7592, 0.9092], ["O", 0.8736, 0.6731, 0.6494], ["O", 0.4947, 0.9997, 0.6527], ["Al", 0.6444, 0.0162, 0.7961], ["O", 0.4128, 0.9738, 0.859], ["Al", 0.8605, 0.4696, 0.767], ["Al", 0.4972, 0.3475, 0.6716], ["O", 0.2479, 0.5656, 0.8043], ["O", 0.0253, 0.4843, 0.7545], ["O", 0.374, 0.6705, 0.8586], ["Al", 0.1156, 0.4308, 0.7802], ["O", 0.214, 0.6831, 0.7077], ["Al", 0.6078, 0.856, 0.7362], ["O", 0.1691, 0.3262, 0.6497], ["Al", 0.3377, 0.0056, 0.6696], ["O", 0.247, 0.2599, 0.8619], ["Al", 0.4792, 0.6362, 0.8842], ["Al", 0.8955, 0.3093, 0.6777], ["O", 0.1525, 0.7253, 0.8322], ["Al", 0.6444, 0.0224, 0.9131], ["Al", 0.5566, 0.5185, 0.8238], ["Al", 0.8134, 0.7115, 0.8886], ["O", 0.6575, 0.3289, 0.962], ["O", 0.4704, 0.2322, 0.8546], ["Al", 0.2298, 0.3703, 0.6854], ["O", 0.4967, 0.0202, 0.9618], ["Al", 0.3687, 0.9311, 0.8965], ["O", 0.668, 0.3667, 0.6521], ["Al", 0.6559, 0.0015, 0.6717], ["O", 0.9038, 0.4927, 0.8066], ["Al", 0.5939, 0.1518, 0.8591], ["Al", 0.4247, 0.334, 0.8782], ["Al", 0.6258, 0.1513, 0.7288], ["Al", 0.1268, 0.8631, 0.9278], ["Al", 0.6156, 0.5354, 0.9348], ["O", 0.4798, 0.4999, 0.9629], ["O", 0.9042, 0.3959, 0.9166], ["O", 0.6684, 0.8664, 0.6514], ["Al", 0.333, 0.3061, 0.7723], ["O", 0.9606, 0.1351, 0.8547], ["O", 0.4139, 0.3516, 0.8082], ["O", 0.065, 0.3605, 0.7], ["O", 0.5721, 0.6844, 0.8104], ["Al", 0.0644, 0.5192, 0.7142], ["O", 0.1933, 0.9765, 0.6954], ["Al", 0.4296, 0.7023, 0.7959], ["O", 0.0013, 0.9759, 0.6515], ["O", 0.1816, 0.8537, 0.6499], ["Al", 0.8083, 0.9942, 0.8728], ["O", 0.4637, 0.1234, 0.7103], ["O", 0.2904, 0.0218, 0.9161], ["O", 0.0631, 0.4229, 0.8547], ["O", 0.7424, 0.8149, 0.7382], ["O", 0.1662, 0.3547, 0.9641], ["O", 0.9698, 0.4582, 0.6503], ["O", 0.3177, 0.6689, 0.9645], ["O", 0.3625, 0.5432, 0.7022], ["Al", 0.8612, 0.3297, 0.8272], ["O", 0.6847, 0.1664, 0.8183], ["Al", 0.9659, 0.1242, 0.8147], ["O", 0.9724, 0.2842, 0.8012], ["Al", 0.854, 0.9096, 0.94], ["O", 0.8553, 0.1859, 0.9618], ["O", 0.3385, 0.6742, 0.6509], ["O", 0.7657, 0.3307, 0.8601], ["O", 0.4787, 0.8547, 0.9115], ["O", 0.7924, 0.6141, 0.9624], ["Al", 0.0009, 0.3312, 0.9415], ["Al", 0.2045, 0.5934, 0.8425], ["Al", 0.8801, 0.7719, 0.7367], ["O", 0.7367, 0.1508, 0.6999], ["O", 0.745, 0.6053, 0.8214], ["O", 0.5319, 0.8619, 0.7014], ["O", 0.2733, 0.0181, 0.8125], ["O", 0.5586, 0.1316, 0.908], ["O", 0.4794, 0.4754, 0.6507], ["O", 0.9695, 0.8404, 0.8137], ["Al", 0.3645, 0.7038, 0.6884], ["O", 0.6431, 0.675, 0.9072], ["O", 0.8844, 0.4533, 0.7014], ["Al", 0.2962, 0.1214, 0.719], ["O", 0.4406, 0.3678, 0.9164], ["Al", 0.8269, 0.4657, 0.946], ["Al", 0.1216, 0.9802, 0.7869], ["Al", 0.3052, 0.4005, 0.936], ["O", 0.6316, 0.0194, 0.756], ["O", 0.6354, 0.4645, 0.6991], ["O", 0.1333, 0.143, 0.8047], ["O", 0.5084, 0.5094, 0.8621]]}, "definitions": "The barrier for holes is the channel's valence edge less the insulator's, and that for electrons is the insulator's conduction edge less the channel's. By our own rule, the glass's valence edge passes over one filled level for every 20 anions, which in oxides usually puts it 0.2 to 0.7 eV under the highest, and with nitrogen can put it further. Its conduction edge passes over up to as many empty levels that are spread over fewer than ten atoms.", "notes_on_the_results": {"known_limit": "Against 12 measured cases on GaN and SiC, ten of this method's conduction edges were within about 0.8 eV, as often high as low. MgO's was about 3 eV too low, and that of an oxide of Al and Ti 1.5 eV too high. So a change in the barrier for electrons between insulators was no better than predicting none. ", "why_null": "The main method's barriers for electrons are left null, as their mean misses the measurements on this pair by over 1 eV. The main method's barriers for holes are left null, as their mean misses the measurements on this pair by over 1 eV."}, "run_times": ["r²SCAN and HSE06 on the channel's crystal (8 atoms): 8 s on 16 vCPUs (Intel Xeon).", "melt, quench and vibrations of the glass with PET-MAD, 6 runs (125 atoms): 1,840 to 2,189 s each on 4 vCPUs (Intel Xeon).", "r²SCAN relaxation of the glass in the DFT code, 6 runs (125 atoms): 111 to 282 s each on 16 vCPUs (AMD EPYC, Intel Xeon).", "levels of the glass in the DFT code, once with HSE06 and twice with dielectric-dependent PBE0, 6 runs (125 atoms): 141 to 354 s each on 16 vCPUs (AMD EPYC, Intel Xeon).", "melt and quench of the insulator on the channel with PET-MAD, 10 runs (295 atoms): 689 to 2,245 s each on 16 vCPUs (AMD EPYC, Intel Xeon).", "r²SCAN relaxation of the stack in the DFT code, 10 runs (391 atoms): 114 to 280 s each on 16 vCPUs (AMD EPYC, Intel Xeon)."]}